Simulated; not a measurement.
{"formula": "NiVTe2", "space_group": "Pmna", "property": "Bader charges", "method": {"name": "r²SCAN+rVV10, with Bader's analysis of the density", "program": "our DFT code", "known_error": "In our tests on over 100 crystals, our DFT code's and VASP's mean charges of an element differed by 0.01 e in the median, and by about 0.3 e at most, in perchlorates, where our DFT code's match a calculation with all the electrons."}, "notes": ["A Bader charge is not an oxidation state: in a salt it's usually smaller, and in an alloy it also counts how the atoms share the space.", "Our own script averages the atoms' charges, and gives any maximum of the density on a bond between two like atoms of a non-metal or metalloid to those atoms.", "Electrons between the atoms, as in an electride, count as an atom's unless the density has a maximum there.", "The values leave out spin–orbit coupling.", "The remaining notes are on the crystal's structure and ground state.", "r²SCAN+rVV10 can give a metal moments that are too large, or that the real one lacks, and can choose the wrong order."], "caution": "The crystal's structure or ground state is in some doubt; see the notes after the results.", "structure": {"cell": {"a": 7.852, "b": 7.274, "c": 6.132}, "sites": [["Ni", "4h", 0, 0.1204, 0.151], ["V", "4e", 0.2871, 0, 0], ["Te", "4g", 0.25, 0.3144, 0.25], ["Te", "4h", 0, 0.2117, 0.7521]], "relaxed_in": "r²SCAN+rVV10", "starting_structure": "a calculated one, made by putting other elements into a structure from the Materials Project or the Crystallography Open Database and relaxing it with the learned potential PET-OMat"}, "values": {"mean_charges_e": {"Ni": -0.26, "V": 1.09, "Te": -0.42}, "mean_basin_volumes_Å3": {"Ni": 12.6, "V": 11.2, "Te": 31.8}}, "ground_state": {"method": "r²SCAN+rVV10", "program": "our DFT code", "energy_above_hull_meV_per_atom": 13, "magnetic_order": "antiferromagnetic"}, "notes_on_the_results": {"notes": ["The remaining notes are on the crystal's structure and ground state.", "A non-collinear magnetic order, of which none was calculated, is likely to be lower.", "Against the structure on which the magnetic orders were first compared, the lowest one's relaxation strains the crystal by up to 1.3% and shifts atoms by up to 0.08 Å."]}, "run_times": {"this_property": ["Our DFT code, r²SCAN+rVV10 single point with Bader charges (16 atoms, 240 k-points, spin-polarised): 3.0 min on 16 vCPUs (Intel Xeon)."]}}